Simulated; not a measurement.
{"formula": "Y3Ni8Al", "space_group": "R3m", "property": "electric field gradients and quadrupole couplings", "method": {"name": "r²SCAN", "program": "our DFT code", "known_error": "In our tests on 74 crystals, 83 quadrupole couplings of various elements lay typically 10% from the measured ones, and within 25% four times in five, though small ones can be far off."}, "notes": ["The gradients are for atoms at rest. Vzz is the tensor's principal value of largest size. A coupling is the size of eQVzz/h, for the isotope's tabulated quadrupole moment Q (Stone, IAEA, INDC(NDS)-0833, 2021). A site's number counts its element's sites in the structure's order.", "The gradient at Ni1, Ni2, Ni3 and Ni4 is less sure than the known error says. In our repeats of gradients over 0.3 × 10²¹ V/m² that passed our other checks, our DFT code's and VASP's sizes differed by over a quarter at 17 of 48 sites of Ni and 12 of 44 of Ir, against 4% of all others."], "structure": {"cell": {"a": 4.951, "c": 24.247}, "sites": [["Y", "3a", 0, 0, 0], ["Y", "3a", 0, 0, 0.128], ["Y", "3a", 0, 0, 0.5122], ["Ni", "3a", 0, 0, 0.3161], ["Ni", "3a", 0, 0, 0.8164], ["Ni", "9b", 0.1684, 0.8316, 0.398], ["Ni", "9b", 0.1676, 0.8324, 0.902], ["Al", "3a", 0, 0, 0.6357]], "relaxed_in": "r²SCAN", "starting_structure": "a calculated one from the Alexandria database"}, "values": {"sites": {"Y1": {"Vzz_1e21_V_per_m2": 3.59, "asymmetry": 0.0}, "Y2": {"Vzz_1e21_V_per_m2": -0.57, "asymmetry": 0.0}, "Y3": {"Vzz_1e21_V_per_m2": -1.11, "asymmetry": 0.0}, "Ni1": {"Vzz_1e21_V_per_m2": -2.95, "asymmetry": 0.0, "isotope": "61Ni", "quadrupole_coupling_size_MHz": 11.5, "highest_NQR_line_MHz": 5.77}, "Ni2": {"Vzz_1e21_V_per_m2": -4.26, "asymmetry": 0.0, "isotope": "61Ni", "quadrupole_coupling_size_MHz": 16.7, "highest_NQR_line_MHz": 8.35}, "Ni3": {"Vzz_1e21_V_per_m2": -4.27, "asymmetry": 0.34, "isotope": "61Ni", "quadrupole_coupling_size_MHz": 16.7, "highest_NQR_line_MHz": 8.53}, "Ni4": {"Vzz_1e21_V_per_m2": -4.05, "asymmetry": 0.0, "isotope": "61Ni", "quadrupole_coupling_size_MHz": 15.9, "highest_NQR_line_MHz": 7.93}, "Al": {"Vzz_1e21_V_per_m2": -0.43, "asymmetry": 0.0, "Vzz_axis": "along c (towards a neighbouring Y)", "isotope": "27Al", "quadrupole_coupling_size_MHz": 1.53, "highest_NQR_line_MHz": 0.46}}}, "ground_state": {"method": "r²SCAN", "program": "our DFT code", "energy_above_hull_meV_per_atom": 55, "magnetic_order": "none"}, "notes_on_the_results": {"notes": ["By Löwdin's projections, Al's p orbital along the axis of Vzz holds 0.83 electrons, and the two across it 0.82 each on average. These counts move charge from anions to cations, so they compare only between sites with like neighbours, and to about 0.03 electron. In our tests an imbalance of under 0.2 electron followed the gradient poorly.", "At Y1, Y2, Y3, Ni1, Ni2, Ni3 and Ni4, a coarser mesh of k-points may change the gradient by up to a quarter, or by 0.04 × 10²¹ V/m² where it is small."]}, "run_times": {"this_property": ["Our DFT code, r²SCAN single point with electric field gradients (12 atoms, 1,323 k-points): 16 s on 16 vCPUs (AMD EPYC).", "Our DFT code, r²SCAN single point with electric field gradients (12 atoms, 500 k-points): 73 s on 4 vCPUs (Intel Xeon).", "Our DFT code, r²SCAN single point (12 atoms, 500 k-points): 87 s on 4 vCPUs (Intel Xeon).", "Together these used 15 vCPU-minutes."]}}